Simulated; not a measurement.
{"property": "formation energy and charge levels of a defect in a 2D semiconductor or insulator", "host": "monolayer WS₂ (2H)", "formula": "WS2", "defect": "Sn on a site of W beside a vacancy on a site of S", "symbol": "Sn_W–v_S", "series": ["Atoms on a site of W, beside a vacancy on a site of S, in monolayer WS₂, with what is put in changing", "Monolayers with Sn on the site of a cation beside a vacancy on the site of an anion, with the host changing"], "method": "Plane-wave PAW DFT in our DFT code, on a free-standing monolayer that repeats only in its plane, with no symmetry and no vibrations. r²SCAN+rVV10 made 81 rough relaxations in a cell of 48 sites at one k-point, from different sites, remade bonds, random moves and net spins, and from the lowest neutral shapes among 120 relaxations in the learned potential PET-MAD and in another. r²SCAN+rVV10 relaxed the lowest few at each charge in the main cell of 108 sites at Γ, and HSE06, which has no dispersion here, relaxed the lowest few of those, and each charge's shape at the next. r²SCAN+rVV10 also tried HSE06's lowest. rev-vdW-DF2 relaxed only r²SCAN+rVV10's lowest, or failing that HSE06's. Each of these three functionals has its own lattice, which is held. Forces were brought under 0.025 eV/Å. The charges from −2 to +2 were tried. The screened hybrid is a single point on HSE06's structure. It is r²SCAN with a share of exact exchange that follows the sheet's calculated screening, from 7% at short range to 100% at long range. Spin–orbit coupling is only in the values that name it, which are single points with any moment along the normal. Each listed charge's lowest state in the main cell was tested by our DFT code's search for lower electronic states. A charged cell is corrected to a lone defect by our own form of the dielectric-slab correction (after Komsa and others, Phys. Rev. X 4, 031044), with r²SCAN+rVV10's static polarisabilities and the far atoms' potentials. The large cell has 243 sites.", "lab_check_and_known_error": "This kind missed its lab check for levels, sites and ionisation energies, and passed it for the type of doping. The levels were measured by tunnelling in Mo and W dichalcogenides on substrates, while these sheets are free, and are themselves uncertain by 0.1 to 0.35 eV. With spin–orbit shifts added, HSE06's one-electron levels missed 21 measured depths by 0.30 eV on average (14% of the gap, against a mark of 10%), mostly by being shallower, and ordered 87% of clearly different pairs rightly. Its charge transition levels missed 12 by 0.29 eV (15%), the screened hybrid's by 0.27 (14%), and both ordered only 55% rightly. HSE06 had the measured type of doping in 24 of 26 cases, and the site, shape or spin in 10 of 14, some of them measured on thicker crystals, and two hosts' ionisation energies missed by 3% on average. Before doubtful measurements were set aside those were 25 of 29, 10 of 15 and, for three hosts, 6%. No formation energy was checked against a measurement. In r²SCAN+rVV10, and mostly in Mo and W dichalcogenides, a cell about twice as large moved formation energies and levels by 0.02 eV on average (under 1% of the mean energy or gap), though a shallow carrier's can move by 0.2. In that functional VASP repeated 49 formation energies to 0.02 eV on average (0.7% of their mean size), and 99 levels to under 0.01 eV (0.3% of the gap). In 59 cases from across this kind, a search with three times the starts found an HSE06 state that was over 0.1 eV lower (4% of a typical gap) at 10 of 195 charges, by up to 0.85 eV, though at none in a Mo or W dichalcogenide.", "definitions": "A defect counts as named while its guests stay near their sites and no other atom leaves its own by most of a bond. Other defects of the same atoms, such as swaps, weren't searched in full. Charge transition levels are thermodynamic, between the lowest shapes and spins found at each charge, and include the weakly screened energy of charging a sheet in vacuum. Of the band gaps, only the screened hybrid's and G₀W₀'s have that energy too, so a level just beyond another method's edge (a negative depth) can be inside a free sheet's gap. The screened hybrid's depths can be a few tenths of an eV too large, as its gap is mostly wider than G₀W₀'s and lacks spin–orbit coupling. A substrate or a dielectric would narrow the gap, and make donors and acceptors shallower. A carrier spreads over the cell if its mean weight on the outer half of the atoms is over 60% of that on all. A charge that is only such a carrier isn't counted, and a method that doesn't hold a charge has no value for its levels. A defect that is positive at mid-gap acts as a donor, and one that is negative as an acceptor, while a neutral one may still be a deep trap. There two charges are given where a level lies within 0.1 eV, and a neutral defect's spread carrier counts as given up. The screening length is 2π times the in-plane polarisability. One-electron levels are Kohn–Sham eigenvalues above that method's valence band, aligned by the far atoms with no charge correction. They're among the ten bands on either side of the last filled one, less those that spread over the cell. Without spin or spin–orbit coupling each holds two electrons. HSE06's solid reservoirs have r²SCAN+rVV10's cells, which are scaled to its own minimum unless they hold layers, chains or molecules. In a limit that is rich in one of the host's elements, the monolayer sets the other's, and no further compound is considered. A method in which the monolayer is unstable against its elements has no such limits. Heights count from the bent sheet, and nearest atoms are in Å from the defect's middle, with z along the normal. Moments are Hirshfeld's. A small v is a vacancy.", "notes": ["Sn_W–v_S(0) is counted, in r²SCAN+rVV10 and the runs that start from it, with a net spin of 2 μB.", "Sn_W–v_S(0) has another spin within 0.05 eV in HSE06, so its spin is undecided.", "Sn_W–v_S(0) has opposed moments in HSE06, which favours them, so it may be a broken-symmetry stand-in for the true spin state. Its largest moment is 0.4 μB there, and 0.3 in r²SCAN+rVV10.", "In HSE06 the level to the charge +2 lies well inside the valence band, and isn't listed.", "In HSE06 the charge -2 is stable over less than 0.15 eV, which is within the method's error."], "host_values": {"lattice_constants_Å": {"HSE06": [3.159], "r²SCAN+rVV10": [3.17], "rev-vdW-DF2": [3.173]}, "bonds_in_HSE06_Å": {"W–S": [2.4]}, "band_gap_eV": {"HSE06": 2.36, "screened hybrid": 2.93, "r²SCAN+rVV10": 1.97, "rev-vdW-DF2": 1.86, "r²SCAN+rVV10 with spin–orbit coupling": 1.71, "G₀W₀ from r²SCAN, on HSE06's structure": 2.7}, "valence_band_from_the_vacuum_eV": {"HSE06": -6.11, "screened hybrid": -6.43, "r²SCAN+rVV10": -5.95, "rev-vdW-DF2": -5.93, "r²SCAN+rVV10 with spin–orbit coupling": -5.72}, "static_screening_length_in_r²SCAN+rVV10_Å": 37.7, "formation_energy_eV_per_formula_unit": {"HSE06": -2.74, "r²SCAN+rVV10": -2.55, "rev-vdW-DF2": -2.49}}, "formation_energy_when_neutral_eV": {"caution": "Some of these results are doubtful; see the notes after them.", "from α-Sn, bcc W and α-S": {"HSE06": 7.53, "r²SCAN+rVV10": 7.16, "rev-vdW-DF2": 7.0, "r²SCAN+rVV10 in the large cell": 7.18}, "on the two limits": "They are lower bounds, since a guest's own compounds with the host's elements may form first, which can raise them by several eV.", "W-rich, with Sn from α-Sn": {"HSE06": 6.15, "r²SCAN+rVV10": 5.89, "rev-vdW-DF2": 5.76}, "S-rich, with Sn from α-Sn": {"HSE06": 4.78, "r²SCAN+rVV10": 4.61, "rev-vdW-DF2": 4.51}, "notes_on_the_results": {"caution": ["At the charge 0, r²SCAN+rVV10 has another shape or spin than HSE06, and rev-vdW-DF2 starts from that."]}}, "energy_to_part_it_into_its_two_neutral_defects_eV": {"HSE06": 1.27, "r²SCAN+rVV10": 1.25, "rev-vdW-DF2": 1.33}, "charge_with_the_Fermi_level_at_mid_gap": {"HSE06": "0 or -1", "screened hybrid": "0 or -1", "r²SCAN+rVV10": "0 or -1", "rev-vdW-DF2": "0 or -1"}, "charges_stable_within_the_gap": {"HSE06": [1, 0, -1, -2], "screened hybrid": [1, 0, -1, -2]}, "charge_transition_levels": [{"transition": "(+1/0)", "caution": "Some of these results are doubtful; see the notes after them.", "from_the_vacuum_eV": {"HSE06": -5.93, "screened hybrid": -5.93, "r²SCAN+rVV10": -5.88, "rev-vdW-DF2": -5.88, "r²SCAN+rVV10 with spin–orbit coupling": -5.85, "r²SCAN+rVV10 in the large cell": -5.87}, "above_the_valence_band_eV": {"HSE06": 0.19, "screened hybrid": 0.5, "r²SCAN+rVV10": 0.07, "rev-vdW-DF2": 0.05, "r²SCAN+rVV10 with spin–orbit coupling": -0.12, "r²SCAN+rVV10 in the large cell": 0.08}, "below_the_conduction_band_eV": {"HSE06": 2.17, "screened hybrid": 2.43, "r²SCAN+rVV10": 1.9, "rev-vdW-DF2": 1.82, "r²SCAN+rVV10 with spin–orbit coupling": 1.83, "r²SCAN+rVV10 in the large cell": 1.89}, "notes_on_the_results": {"caution": ["At the charge 0, r²SCAN+rVV10 has another shape or spin than HSE06, and rev-vdW-DF2 starts from that."]}}, {"transition": "(0/-1)", "caution": "Some of these results are doubtful; see the notes after them.", "from_the_vacuum_eV": {"HSE06": -4.95, "screened hybrid": -4.96, "r²SCAN+rVV10": -4.96, "rev-vdW-DF2": -5.0, "r²SCAN+rVV10 with spin–orbit coupling": -4.95, "r²SCAN+rVV10 in the large cell": -4.97}, "above_the_valence_band_eV": {"HSE06": 1.16, "screened hybrid": 1.47, "r²SCAN+rVV10": 0.99, "rev-vdW-DF2": 0.93, "r²SCAN+rVV10 with spin–orbit coupling": 0.78, "r²SCAN+rVV10 in the large cell": 0.98}, "below_the_conduction_band_eV": {"HSE06": 1.2, "screened hybrid": 1.46, "r²SCAN+rVV10": 0.98, "rev-vdW-DF2": 0.93, "r²SCAN+rVV10 with spin–orbit coupling": 0.93, "r²SCAN+rVV10 in the large cell": 1.0}, "notes_on_the_results": {"caution": ["At the charge 0, r²SCAN+rVV10 has another shape or spin than HSE06, and rev-vdW-DF2 starts from that."]}}, {"transition": "(-1/-2)", "from_the_vacuum_eV": {"HSE06": -3.83, "screened hybrid": -3.85, "r²SCAN+rVV10": -3.85, "rev-vdW-DF2": -3.92, "r²SCAN+rVV10 with spin–orbit coupling": -3.84, "r²SCAN+rVV10 in the large cell": -3.84}, "above_the_valence_band_eV": {"HSE06": 2.28, "screened hybrid": 2.58, "r²SCAN+rVV10": 2.1, "rev-vdW-DF2": 2.01, "r²SCAN+rVV10 with spin–orbit coupling": 1.88, "r²SCAN+rVV10 in the large cell": 2.12}, "below_the_conduction_band_eV": {"HSE06": 0.08, "screened hybrid": 0.34, "r²SCAN+rVV10": -0.13, "rev-vdW-DF2": -0.14, "r²SCAN+rVV10 with spin–orbit coupling": -0.17, "r²SCAN+rVV10 in the large cell": -0.14}}], "agreement_of_the_methods": "HSE06, r²SCAN+rVV10 and rev-vdW-DF2 agree on the sign of the formation energy from the elements, and span 0.53 eV, or 7% of the largest. HSE06, screened hybrid, r²SCAN+rVV10 and rev-vdW-DF2 agree on its charge at mid-gap, though a level lies close to there. From the vacuum, the 4 functionals' (+1/0) levels span 0.05 eV, or 2% of HSE06's gap. From the vacuum, the 4 functionals' (0/-1) levels span 0.05 eV, or 2% of HSE06's gap. From the vacuum, the 4 functionals' (-1/-2) levels span 0.09 eV, or 4% of HSE06's gap.", "states": [{"charge": 1, "method": "HSE06", "net_spin_μB": 1, "structure": "One Sn lies 0.24 Å along the normal and 0.29 Å sideways from a site of W, with 5 S at 2.55 (×2), 2.63 (×2) and 2.74 Å and 6 W at 2.98 (×2), 3.24 (×2) and 3.48 (×2) Å. A site of S is empty, and around it W–W is 3.05 Å, against 3.16 Å in the perfect sheet. The two sites are 2.40 Å apart.", "largest_moments_μB": ["W 0.30", "W 0.30", "W -0.25", "W -0.25", "W 0.19", "W 0.19", "S 0.15"], "Bader_charges_e": ["Sn +1.15"], "one_electron_levels_in_the_gap_eV": {"HSE06": ["0.12: up, filled, 62% on W, 36% on S", "0.96: up, empty, 66% on W, 29% on S, 5% on Sn", "1.57: up, empty, 50% on W, 39% on S, 11% on Sn", "1.83: up, empty, 67% on W, 28% on S", "0.89 (×2): down, empty, 55% on W, 40% on S, 5% on Sn", "1.71: down, empty, 48% on W, 39% on S, 13% on Sn", "1.94: down, empty, 69% on W, 28% on S"], "r²SCAN+rVV10 with spin–orbit coupling": ["0.32: empty", "0.37 (×2): empty", "1.03: empty", "1.12: empty", "1.24: empty", "1.31: empty"]}, "charge_correction_eV": 0.75, "nearest_atoms": ["Sn 0.00 -0.77 0.19", "S -1.60 -2.00 -1.50", "S 1.60 -2.00 -1.50", "S 1.70 -2.02 1.62", "S -1.70 -2.02 1.62", "W -1.53 1.76 -0.22", "W 1.53 1.76 -0.22", "S 0.00 1.00 -1.90", "S 3.04 0.81 1.45", "S -3.04 0.81 1.45", "S -1.52 3.46 1.45", "S 1.52 3.46 1.45", "W 3.22 -1.06 -0.03", "W -3.22 -1.06 -0.03", "W -1.64 -3.84 0.05", "W 1.64 -3.84 0.05"], "next_states_found": [{"higher_by_eV": {"HSE06": 0.07}, "net_spin_μB": 1, "structure": "One Sn lies 0.61 Å along the normal and 0.50 Å sideways from a site of W, with 4 S at 2.46, 2.52, 2.59 and 2.82 Å and 5 W at 2.80, 3.01, 3.11, 3.53 and 3.59 Å. From it, that site's other neighbours are 1 S at 3.24 Å. A site of S is empty, and around it W–W is 3.10 Å, against 3.16 Å in the perfect sheet. The two sites are 2.40 Å apart. The sheet bends by 0.2 Å across the cell."}, {"higher_by_eV": {"HSE06": 0.11}, "net_spin_μB": 3, "structure": "One Sn lies 0.29 Å along the normal and 0.31 Å sideways from a site of W, with 5 S at 2.53 (×2), 2.65 (×2) and 2.74 Å and 6 W at 2.97 (×2), 3.25 (×2) and 3.51 (×2) Å. A site of S is empty, and around it W–W is 3.06 Å, against 3.16 Å in the perfect sheet. The two sites are 2.40 Å apart."}]}, {"charge": 0, "method": "HSE06", "net_spin_μB": 0, "structure": "One Sn lies 0.16 Å along the normal and 0.34 Å sideways from a site of W, with 5 S at 2.55, 2.57, 2.61, 2.66 and 2.71 Å and 6 W at 2.87, 2.99, 3.10, 3.33, 3.47 and 3.57 Å. A site of S is empty, and around it W–W is 3.06 Å, against 3.16 Å in the perfect sheet. The two sites are 2.40 Å apart.", "largest_moments_μB": ["W 0.36", "W -0.36", "W 0.20", "W -0.20", "W 0.09", "S -0.07"], "Bader_charges_e": ["Sn +1.16"], "one_electron_levels_in_the_gap_eV": {"HSE06": ["0.14: up, filled, 63% on W, 36% on S", "0.31: up, filled, 58% on W, 37% on S, 5% on Sn", "1.10: up, empty, 56% on W, 40% on S", "1.94: up, empty, 49% on W, 39% on S, 12% on Sn", "2.08: up, empty, 68% on W, 28% on S", "0.10: down, filled, 57% on W, 41% on S", "0.32: down, filled, 57% on W, 39% on S", "1.18: down, empty, 65% on W, 29% on S, 5% on Sn", "1.86: down, empty, 52% on W, 38% on S, 10% on Sn", "2.06: down, empty, 65% on W, 30% on S, 5% on Sn"], "r²SCAN+rVV10 with spin–orbit coupling": ["0.08: filled", "0.12: filled", "0.18: filled", "0.45: empty", "0.66: empty", "1.22: empty", "1.31: empty", "1.39: empty", "1.48: empty"]}, "nearest_atoms": ["Sn 0.05 -0.75 0.10", "S 1.55 -2.04 -1.54", "S -1.67 -2.04 -1.54", "S -1.70 -2.01 1.55", "W 1.49 1.72 -0.17", "S 1.63 -2.06 1.62", "W -1.57 1.74 -0.23", "S -0.06 0.98 -1.92", "S -3.08 0.78 1.43", "S 3.01 0.80 1.49", "S -1.57 3.43 1.44", "S 1.47 3.45 1.47", "W 3.14 -1.03 -0.02", "W -3.26 -1.08 -0.06", "W -1.71 -3.85 0.02", "W 1.60 -3.86 0.03"], "next_states_found": [{"higher_by_eV": {"HSE06": 0.03}, "net_spin_μB": 2, "structure": "One Sn lies 0.16 Å along the normal and 0.33 Å sideways from a site of W, with 5 S at 2.55, 2.58 (×2) and 2.66 (×2) Å and 6 W at 2.88, 2.98, 3.13, 3.31, 3.49 and 3.55 Å. A site of S is empty, and around it W–W is 3.05 Å, against 3.16 Å in the perfect sheet. The two sites are 2.40 Å apart."}]}, {"charge": -1, "method": "HSE06", "net_spin_μB": 1, "structure": "One Sn lies 0.08 Å along the normal and 0.34 Å sideways from a site of W, with 5 S at 2.60 (×4) and 2.62 Å and 6 W at 2.89 (×2), 3.20 (×2) and 3.54 (×2) Å. A site of S is empty, and around it W–W is 3.07 Å, against 3.16 Å in the perfect sheet. The two sites are 2.40 Å apart.", "largest_moments_μB": ["W 0.33", "W 0.33", "Sn 0.05"], "Bader_charges_e": ["Sn +1.19"], "one_electron_levels_in_the_gap_eV": {"HSE06": ["0.20: up, filled, 62% on W, 37% on S", "0.48: up, filled, 55% on W, 40% on S", "0.56: up, filled, 57% on W, 37% on S, 5% on Sn", "2.16: up, empty, 52% on W, 38% on S, 11% on Sn", "2.23: up, empty, 71% on W, 26% on S", "0.33: down, filled, 52% on W, 45% on S", "0.56: down, filled, 54% on W, 41% on S", "1.41: down, empty, 66% on W, 29% on S, 5% on Sn", "2.21: down, empty, 51% on W, 39% on S, 9% on Sn", "2.27: down, empty, 70% on W, 27% on S"], "r²SCAN+rVV10 with spin–orbit coupling": ["0.04: filled", "0.15: filled", "0.30: filled", "0.39 (×2): filled", "0.81: empty", "1.51 (×2): empty", "1.59: empty", "1.62: empty"]}, "charge_correction_eV": 0.81, "nearest_atoms": ["Sn 0.00 -0.74 0.02", "S 1.61 -2.06 -1.56", "S -1.61 -2.07 -1.56", "S -1.64 -2.05 1.56", "S 1.64 -2.04 1.56", "W -1.53 1.70 -0.19", "W 1.53 1.70 -0.19", "S 0.00 0.96 -1.95", "S 3.05 0.78 1.47", "S -3.05 0.78 1.47", "S -1.52 3.42 1.46", "S 1.52 3.43 1.46", "W 3.18 -1.04 -0.05", "W -3.18 -1.04 -0.05", "W 1.66 -3.87 0.01", "W -1.66 -3.87 0.01"]}, {"charge": -2, "method": "HSE06", "net_spin_μB": 0, "structure": "One Sn lies 0.08 Å along the normal and 0.35 Å sideways from a site of W, with 5 S at 2.57 (×2) and 2.59 (×3) Å and 6 W at 2.89 (×2), 3.20 (×2) and 3.55 (×2) Å. A site of S is empty, and around it W–W is 3.06 Å, against 3.16 Å in the perfect sheet. The two sites are 2.40 Å apart.", "Bader_charges_e": ["Sn +1.23"], "one_electron_levels_in_the_gap_eV": {"HSE06": ["0.36: filled, 52% on W, 45% on S", "0.72: filled, 53% on W, 43% on S", "0.93: filled, 64% on W, 32% on S, 5% on Sn", "2.29: empty, 55% on W, 37% on S, 8% on Sn", "2.34: empty, 71% on W, 26% on S"], "r²SCAN+rVV10 with spin–orbit coupling": ["0.21 (×2): filled", "0.51 (×2): filled", "0.72 (×2): filled", "1.60 (×2): empty", "1.70 (×2): empty"]}, "charge_correction_eV": 3.17, "nearest_atoms": ["Sn 0.00 -0.74 0.02", "S -1.58 -2.06 -1.55", "S 1.58 -2.06 -1.56", "S 1.61 -2.04 1.55", "S -1.61 -2.04 1.55", "W 1.53 1.71 -0.19", "W -1.53 1.71 -0.19", "S 0.00 0.97 -1.95", "S 3.04 0.78 1.47", "S -3.04 0.78 1.47", "S -1.52 3.43 1.46", "S 1.52 3.43 1.46", "W 3.18 -1.05 -0.05", "W -3.18 -1.05 -0.05", "W -1.62 -3.89 0.01", "W 1.62 -3.89 0.01"]}], "lowest_neutral_shapes_of_the_search": [{"method": "r²SCAN+rVV10, roughly, in the small cell", "above_the_lowest_eV": 0.0, "net_spin_μB": 0, "structure": "One Sn lies 0.24 Å along the normal and 0.39 Å sideways from a site of W, with 5 S at 2.56 (×2), 2.62, 2.66 and 2.84 Å and 5 W at 2.87, 2.94, 3.13, 3.32 and 3.53 Å. A site of S is empty, and around it W–W is 3.10 Å, against 3.17 Å in the perfect sheet. The two sites are 2.40 Å apart."}, {"method": "r²SCAN+rVV10, roughly, in the small cell", "above_the_lowest_eV": 1.72, "net_spin_μB": 0, "structure": "One S lies 1.41 Å from the sheet's middle plane, in a hollow, with 1 Sn at 2.41 Å and 2 W at 2.56 and 2.58 Å. One Sn lies 0.37 Å along the normal and 0.32 Å sideways from a site of W, with 5 S at 2.38, 2.41, 2.48 (×2) and 2.57 Å and 6 W at 3.01, 3.03, 3.21, 3.23 and 3.54 (×2) Å. A site of S is empty, and around it W–W is 3.29 Å, against 3.17 Å in the perfect sheet. A site of S is empty, and around it W–W is 3.28 Å, against 3.17 Å in the perfect sheet."}], "run_times": ["r²SCAN+rVV10 single point in our DFT code (48 atoms): 13 s on 4 vCPUs (AMD EPYC).", "r²SCAN+rVV10 rough relaxations of the search, up to eight in turn, in our DFT code, 19 runs (47 atoms): 51 to 2,295 s each on 4 vCPUs (AMD EPYC, Intel Xeon).", "relaxations with a learned potential, and not DFT (47 atoms): 12 s on one shared H100.", "relaxations with the learned potential PET-MAD, and not DFT (47 atoms): 131 s on 16 vCPUs (AMD EPYC).", "r²SCAN+rVV10 single point in our DFT code, 7 runs (107 to 108 atoms): 21 to 282 s each on 16 vCPUs (AMD EPYC, Intel Xeon).", "r²SCAN+rVV10 relaxation in our DFT code, 12 runs (107 atoms): 34 to 221 s each on 16 vCPUs (AMD EPYC, AMD EPYC 9755, Intel Xeon).", "HSE06 single point in our DFT code (108 atoms): 15 s on one H200.", "HSE06 relaxation in our DFT code, 13 runs (107 atoms): 12 to 32 s each on one H100.", "HSE06 search for a lower electronic state in our DFT code, 7 runs (107 atoms): 32 to 104 s each on one H100.", "r²SCAN+rVV10 search for a lower electronic state in our DFT code, 8 runs (107 atoms): 289 to 1,193 s each on 16 vCPUs (AMD EPYC, Intel Xeon).", "screened hybrid single point in our DFT code (108 atoms): 20 s on one H200.", "screened hybrid single point with a search for a lower electronic state in our DFT code, 5 runs (107 atoms): 35 to 88 s each on one H100.", "rev-vdW-DF2 single point in our DFT code (108 atoms): 19 s on 16 vCPUs (AMD EPYC).", "rev-vdW-DF2 relaxation with a search for a lower electronic state in our DFT code, 5 runs (107 atoms): 118 to 286 s each on 16 vCPUs (AMD EPYC, Intel Xeon).", "r²SCAN+rVV10 spin–orbit single point in our DFT code (108 atoms): 9 s on one H200.", "r²SCAN+rVV10 spin–orbit single point with a search for a lower electronic state in our DFT code, 5 runs (107 atoms): 18 to 71 s each on one H100.", "r²SCAN+rVV10 single point in our DFT code (243 atoms): 12 s on one H100.", "r²SCAN+rVV10 relaxation in our DFT code, 5 runs (242 atoms): 19 to 29 s each on one H100."]}